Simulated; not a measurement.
{"material": "amorphous Ga₂Ti₂O₇ on monolayer MoSe₂", "family": "amorphous insulators on monolayer channels", "design": {"channel": "MoSe2", "host": "Ga", "guest": "Ti", "share": 0.5, "nitrogen": 0}, "what": "one periodic stack of amorphous Ga₂Ti₂O₇ and monolayer MoSe₂, with two interfaces", "formula": "Ga24Mo12Ti24H8O88Se24", "method": "A stack is periodic, with one perfect trigonal prismatic sheet of 12 formula units between the two faces of a film of the insulator. The film was melted and quenched alone by the learned potential PET-MAD, with every mass set to 25 u, and four hydrogens on each face, which extra anions balance (two H₂O in an oxide). Restraints kept it within 21 Å, the anions apart, and each hydrogen on an anion near its face. That potential, with D3's dispersion, laid the sheet on the film and set the stack's height. Then r²SCAN+rVV10 relaxed its atoms for up to about eight steps at Γ, and r²SCAN at one other k-point lined up the sheet and the film's middle by the potentials at their atoms. The insulator's edges are medians over 6 cells of the glass alone, which PET-MAD quenched and r²SCAN relaxed. They are from PBE0 with 1/ε∞ of exact exchange, in one snapshot of PET-MAD's zero-point and 300 K vibrations. The sheet is cut from the 2H crystal, as r²SCAN+rVV10 relaxes that. Its edges are the free sheet's in HSE06, each moved as spin–orbit coupling moves r²SCAN's. The code is our DFT code, but for the crystal, the spin–orbit shifts and the glass's ε∞, which are VASP's.", "check_against_measurements": {"summary": "This method failed its check, against 20 barriers for holes by photoemission on MoS₂ and WS₂ of one or more layers. A change of insulator was 1.31 eV off (root mean square), where 0.5 was allowed and predicting no change gives 1.28. The values were 1.0 eV off, and the worst, one each of TiO₂ and ZnO, 2.5 eV. Three changes of channel on silica were 0.95 eV off, against 0.57. Six conduction edges by internal photoemission were from 0.4 eV too low to 1.4 eV too high. These figures are from before hydrogen was tethered to the anions in the melt. The channel's gap, which the barrier for electrons subtracts, is unchecked, as are the density, the permittivity and the bonds.", "properties": {}}, "caveats": ["The barriers rest on the dipoles of the film's faces, which the potential and the assumed amount of hydrogen set, and the standard errors leave that out. The potential feels no long-range field, and nothing keeps a film unpolarised. So a stack's barriers are for the film's middle, between faces whose own can differ by 2 eV. An insulator that is grown on a sheet may meet it quite differently, and its screening of the sheet's gap isn't included.", "A stack has a gap if r²SCAN gives it over 0.3 eV at its one k-point. The others are averaged in, and the mean is unsound if they are the majority.", "By our own rule, a cell is partly crystallised if its cations' strongest Bragg peak is over half a perfect crystal's. Glassy ones have 0.15 to 0.4 of it, and some lie between.", "The hybrid's gaps of these glasses can miss those of real films by about 2 eV either way. Silica's is 9.9 eV against a measured 8.9 (Afanas'ev and Stesmans, 2000).", "The quick quench leaves defects in some films, such as molecules of water, or silicon with under four anions."], "this_stack": {"electron_barrier_ev": 0.547, "hole_barrier_ev": 3.017, "r2scan_gap_at_one_k_point_ev": 1.445}, "mean_of_all_stacks": {"electron_barrier_ev": 0.623, "hole_barrier_ev": 2.94, "percent_with_a_gap": 100.0}, "partly_crystallised": false, "strongest_bragg_peak_of_the_cations": 0.308, "closest_pair_across_without_hydrogen": {"atoms": "Se–O", "angstrom": 2.95}, "hydrogens_on_no_anion": 0, "oxygens_with_two_or_more_hydrogens": 0, "quench_ps": 15.0, "structure_from_learned_potential": {"lattice_angstrom": [[11.46, 0.0, 0.0], [-5.73, 9.924, 0.0], [0.0, 0.0, 24.152]], "sites_fractional": [["Mo", 0.1562, 0.6621, 0.0581], ["Se", 0.8238, 0.3275, 0.9896], ["Se", 0.8226, 0.3287, 0.1252], ["Mo", 0.3235, 0.9939, 0.058], ["Se", 0.9908, 0.6617, 0.9888], ["Se", 0.9896, 0.6608, 0.127], ["Mo", 0.1579, 0.1602, 0.0578], ["Se", 0.8236, 0.8267, 0.989], ["Se", 0.823, 0.8264, 0.1261], ["Mo", 0.3241, 0.4941, 0.0582], ["Se", 0.9895, 0.1593, 0.9899], ["Se", 0.9906, 0.1595, 0.1256], ["Mo", 0.4892, 0.8266, 0.057], ["Se", 0.1566, 0.4956, 0.9904], ["Se", 0.1562, 0.4942, 0.1264], ["Mo", 0.4916, 0.3271, 0.0582], ["Se", 0.1571, 0.9937, 0.9892], ["Se", 0.1566, 0.9937, 0.1265], ["Mo", 0.657, 0.6599, 0.0576], ["Se", 0.3258, 0.3271, 0.9901], ["Se", 0.3239, 0.3274, 0.1266], ["Mo", 0.8221, 0.9923, 0.0578], ["Se", 0.4898, 0.6595, 0.989], ["Se", 0.4909, 0.6614, 0.1258], ["Mo", 0.6558, 0.1599, 0.0576], ["Se", 0.3227, 0.8279, 0.989], ["Se", 0.3237, 0.8275, 0.1263], ["Mo", 0.8239, 0.4958, 0.0575], ["Se", 0.4897, 0.1601, 0.9893], ["Se", 0.4904, 0.1601, 0.1267], ["Mo", 0.9902, 0.8266, 0.0578], ["Se", 0.6564, 0.4933, 0.989], ["Se", 0.6577, 0.4946, 0.1266], ["Mo", 0.9898, 0.3272, 0.058], ["Se", 0.6566, 0.9935, 0.9887], ["Se", 0.6544, 0.9919, 0.1254], ["O", 0.2975, 0.5477, 0.7632], ["O", 0.546, 0.3878, 0.6203], ["O", 0.6146, 0.2163, 0.6544], ["O", 0.3682, 0.8503, 0.5121], ["O", 0.8382, 0.7712, 0.469], ["Ga", 0.7586, 0.9777, 0.6096], ["O", 0.91, 0.7593, 0.7578], ["O", 0.8004, 0.9397, 0.257], ["O", 0.7236, 0.1007, 0.7501], ["O", 0.9883, 0.4247, 0.3792], ["Ti", 0.9711, 0.911, 0.5411], ["Ga", 0.6296, 0.3726, 0.7987], ["Ga", 0.7601, 0.2462, 0.2684], ["Ti", 0.991, 0.7384, 0.6344], ["Ga", 0.1989, 0.6164, 0.7987], ["Ti", 0.7322, 0.632, 0.7447], ["O", 0.1171, 0.2088, 0.67], ["Ga", 0.2762, 0.4789, 0.55], ["O", 0.5235, 0.2942, 0.369], ["Ti", 0.4331, 0.6501, 0.7125], ["O", 0.8281, 0.9753, 0.3785], ["O", 0.1692, 0.3285, 0.884], ["Ti", 0.7197, 0.4316, 0.6492], ["O", 0.6139, 0.5513, 0.5263], ["O", 0.3153, 0.7612, 0.837], ["O", 0.6214, 0.7078, 0.7361], ["Ti", 0.2826, 0.356, 0.4272], ["Ga", 0.8035, 0.9218, 0.4574], ["Ga", 0.3054, 0.1345, 0.7819], ["O", 0.2583, 0.3904, 0.3512], ["Ti", 0.5426, 0.2622, 0.4364], ["Ti", 0.7099, 0.9189, 0.7453], ["Ti", 0.9005, 0.95, 0.3139], ["O", 0.0772, 0.4138, 0.702], ["O", 0.5807, 0.9153, 0.5997], ["O", 0.4861, 0.2073, 0.7896], ["O", 0.1705, 0.9555, 0.5043], ["O", 0.9181, 0.5966, 0.4655], ["O", 0.8148, 0.1597, 0.2195], ["Ti", 0.4242, 0.9098, 0.7976], ["Ga", 0.4486, 0.1257, 0.6239], ["O", 0.4502, 0.1811, 0.5484], ["Ti", 0.9786, 0.5228, 0.3138], ["Ga", 0.9527, 0.4533, 0.7483], ["O", 0.7859, 0.4676, 0.578], ["O", 0.1201, 0.8621, 0.6803], ["O", 0.8385, 0.9535, 0.7963], ["O", 0.7107, 0.2408, 0.4119], ["O", 0.3224, 0.5227, 0.2418], ["Ga", 0.1497, 0.0532, 0.6695], ["Ga", 0.5877, 0.6206, 0.4622], ["O", 0.6589, 0.2989, 0.8715], ["O", 0.1959, 0.3813, 0.4865], ["Ti", 0.7914, 0.568, 0.5212], ["O", 0.311, 0.9858, 0.3374], ["O", 0.3214, 0.3015, 0.7504], ["O", 0.4196, 0.3289, 0.4655], ["O", 0.6185, 0.4378, 0.7183], ["Ga", 0.1558, 0.5684, 0.6546], ["O", 0.3344, 0.3614, 0.5706], ["O", 0.8236, 0.6205, 0.6699], ["Ti", 0.9894, 0.2346, 0.4843], ["O", 0.8499, 0.3928, 0.6818], ["O", 0.5872, 0.2033, 0.2639], ["O", 0.6732, 0.5901, 0.4037], ["O", 0.0775, 0.9628, 0.2956], ["Ga", 0.1992, 0.1365, 0.3199], ["Ti", 0.8604, 0.4181, 0.4325], ["O", 0.0621, 0.249, 0.413], ["O", 0.3412, 0.2568, 0.2773], ["Ti", 0.343, 0.9896, 0.5202], ["O", 0.8077, 0.0923, 0.4642], ["Ga", 0.1391, 0.8547, 0.3256], ["O", 0.559, 0.0217, 0.8429], ["O", 0.9356, 0.357, 0.4849], ["O", 0.8529, 0.4308, 0.2641], ["O", 0.7819, 0.3458, 0.7814], ["O", 0.0485, 0.2327, 0.7829], ["Ga", 0.1898, 0.3475, 0.735], ["Ga", 0.02, 0.0606, 0.7955], ["O", 0.7827, 0.9331, 0.6801], ["O", 0.8391, 0.1631, 0.6322], ["O", 0.5744, 0.9638, 0.3782], ["O", 0.0454, 0.9652, 0.6079], ["O", 0.5065, 0.8439, 0.7486], ["O", 0.0649, 0.6398, 0.6216], ["O", 0.6962, 0.5519, 0.8109], ["O", 0.5215, 0.689, 0.3326], ["O", 0.5572, 0.4846, 0.2877], ["O", 0.3557, 0.9515, 0.5987], ["O", 0.8627, 0.5427, 0.3677], ["O", 0.9201, 0.7323, 0.5617], ["O", 0.4139, 0.5536, 0.4315], ["Ti", 0.7422, 0.0993, 0.3914], ["Ti", 0.472, 0.7343, 0.3968], ["Ga", 0.024, 0.309, 0.8468], ["O", 0.8154, 0.9188, 0.551], ["O", 0.0822, 0.8082, 0.8374], ["O", 0.9989, 0.0275, 0.4753], ["O", 0.8399, 0.1974, 0.3295], ["Ga", 0.5223, 0.3001, 0.2935], ["Ti", 0.7102, 0.183, 0.8264], ["O", 0.8311, 0.7608, 0.3309], ["Ga", 0.3738, 0.436, 0.2903], ["Ga", 0.4377, 0.3568, 0.6872], ["O", 0.0865, 0.435, 0.2857], ["O", 0.0435, 0.1562, 0.3076], ["Ti", 0.4113, 0.8065, 0.5831], ["Ga", 0.7492, 0.2021, 0.6879], ["O", 0.3966, 0.6537, 0.5544], ["O", 0.3375, 0.1635, 0.6658], ["Ti", 0.0298, 0.2652, 0.6236], ["O", 0.2971, 0.9541, 0.7731], ["Ti", 0.0873, 0.8181, 0.7612], ["O", 0.3361, 0.7653, 0.3932], ["O", 0.0886, 0.6441, 0.7453], ["O", 0.0529, 0.8449, 0.3961], ["Ga", 0.1276, 0.0056, 0.4372], ["Ti", 0.8757, 0.6918, 0.4053], ["Ga", 0.6489, 0.6346, 0.3323], ["O", 0.0876, 0.6948, 0.2954], ["O", 0.6151, 0.7949, 0.4516], ["O", 0.8478, 0.1997, 0.8653], ["O", 0.1198, 0.0214, 0.7469], ["Ga", 0.4057, 0.9514, 0.3874], ["O", 0.0196, 0.1967, 0.5572], ["O", 0.1385, 0.4449, 0.5987], ["O", 0.4315, 0.0691, 0.4478], ["O", 0.4079, 0.5033, 0.6774], ["O", 0.176, 0.1097, 0.8425], ["O", 0.6902, 0.3975, 0.4754], ["O", 0.3372, 0.6994, 0.6593], ["O", 0.0422, 0.4667, 0.8196], ["Ti", 0.4749, 0.3608, 0.5468], ["Ti", 0.0452, 0.3024, 0.3429], ["O", 0.2293, 0.1581, 0.3965], ["H", 0.7966, 0.0195, 0.2414], ["H", 0.1753, 0.4803, 0.2658], ["H", 0.3804, 0.6179, 0.2486], ["H", 0.9119, 0.2098, 0.221], ["H", 0.165, 0.8462, 0.8581], ["H", 0.1937, 0.3859, 0.9161], ["H", 0.7372, 0.37, 0.8898], ["H", 0.1972, 0.1914, 0.8634]]}, "structure_after_r2scan": {"lattice_angstrom": [[11.46, 0.0, 0.0], [-5.73, 9.924, 0.0], [0.0, 0.0, 24.152]], "sites_fractional": [["Mo", 0.1585, 0.6652, 0.0549], ["Se", 0.8265, 0.3315, 0.9863], ["Se", 0.825, 0.3322, 0.1227], ["Mo", 0.3259, 0.9977, 0.0551], ["Se", 0.9926, 0.6655, 0.9856], ["Se", 0.9923, 0.6647, 0.124], ["Mo", 0.16, 0.1638, 0.0551], ["Se", 0.8256, 0.8306, 0.9859], ["Se", 0.8253, 0.8303, 0.1238], ["Mo", 0.326, 0.4973, 0.0551], ["Se", 0.9921, 0.1625, 0.9866], ["Se", 0.9931, 0.1635, 0.1233], ["Mo", 0.4914, 0.83, 0.0539], ["Se", 0.1588, 0.4988, 0.9868], ["Se", 0.1584, 0.4977, 0.1235], ["Mo", 0.4939, 0.3305, 0.0554], ["Se", 0.1594, 0.9975, 0.9861], ["Se", 0.1592, 0.9972, 0.1241], ["Mo", 0.6591, 0.6639, 0.0547], ["Se", 0.3281, 0.33, 0.987], ["Se", 0.3267, 0.3309, 0.1241], ["Mo", 0.8246, 0.9964, 0.055], ["Se", 0.492, 0.663, 0.9856], ["Se", 0.4926, 0.6647, 0.1233], ["Mo", 0.6584, 0.1633, 0.0545], ["Se", 0.3249, 0.8315, 0.9856], ["Se", 0.3259, 0.8306, 0.1236], ["Mo", 0.8264, 0.4991, 0.0546], ["Se", 0.4918, 0.1636, 0.986], ["Se", 0.493, 0.1635, 0.1241], ["Mo", 0.9924, 0.8311, 0.0549], ["Se", 0.6589, 0.4973, 0.9859], ["Se", 0.6601, 0.4981, 0.1241], ["Mo", 0.9922, 0.3305, 0.0549], ["Se", 0.6589, 0.9969, 0.9854], ["Se", 0.6562, 0.9951, 0.1228], ["O", 0.2947, 0.5425, 0.7658], ["O", 0.5454, 0.3842, 0.6208], ["O", 0.6168, 0.2139, 0.6559], ["O", 0.3748, 0.854, 0.5123], ["O", 0.8387, 0.7734, 0.4714], ["Ga", 0.7596, 0.9794, 0.6125], ["O", 0.9114, 0.7633, 0.7559], ["O", 0.8007, 0.9449, 0.2589], ["O", 0.7098, 0.0791, 0.7519], ["O", 0.9854, 0.4253, 0.3801], ["Ti", 0.9755, 0.9205, 0.5427], ["Ga", 0.6326, 0.3612, 0.7954], ["Ga", 0.7578, 0.2458, 0.2688], ["Ti", 0.9854, 0.7218, 0.6349], ["Ga", 0.1935, 0.6105, 0.7999], ["Ti", 0.7378, 0.628, 0.7457], ["O", 0.1214, 0.2121, 0.6718], ["Ga", 0.2775, 0.4774, 0.5518], ["O", 0.5241, 0.2985, 0.3707], ["Ti", 0.4322, 0.6448, 0.7153], ["O", 0.8262, 0.9773, 0.381], ["O", 0.1753, 0.3344, 0.879], ["Ti", 0.7181, 0.4246, 0.6492], ["O", 0.6122, 0.5545, 0.528], ["O", 0.3078, 0.7575, 0.8375], ["O", 0.6185, 0.6965, 0.7402], ["Ti", 0.2804, 0.3562, 0.4279], ["Ga", 0.8017, 0.9242, 0.4607], ["Ga", 0.3062, 0.1312, 0.7822], ["O", 0.2571, 0.393, 0.352], ["Ti", 0.5441, 0.2649, 0.4377], ["Ti", 0.7075, 0.9059, 0.7473], ["Ti", 0.8995, 0.9539, 0.3156], ["O", 0.0799, 0.4128, 0.7031], ["O", 0.5815, 0.9176, 0.601], ["O", 0.4855, 0.1961, 0.7907], ["O", 0.1711, 0.9541, 0.5044], ["O", 0.9165, 0.6002, 0.4675], ["O", 0.8071, 0.1563, 0.2198], ["Ti", 0.4212, 0.9029, 0.7979], ["Ga", 0.4505, 0.1243, 0.6248], ["O", 0.4516, 0.1796, 0.5496], ["Ti", 0.9748, 0.523, 0.3152], ["Ga", 0.9528, 0.4491, 0.7464], ["O", 0.7896, 0.4771, 0.5792], ["O", 0.1078, 0.8601, 0.6766], ["O", 0.8391, 0.9478, 0.7974], ["O", 0.7111, 0.2444, 0.4139], ["O", 0.3121, 0.5108, 0.2398], ["Ga", 0.151, 0.0555, 0.6694], ["Ga", 0.5829, 0.6217, 0.4641], ["O", 0.6712, 0.2961, 0.8669], ["O", 0.1957, 0.3775, 0.4891], ["Ti", 0.7924, 0.5766, 0.5221], ["O", 0.3076, 0.9894, 0.3392], ["O", 0.3243, 0.2985, 0.7527], ["O", 0.4198, 0.3311, 0.4672], ["O", 0.6162, 0.4283, 0.719], ["Ga", 0.1619, 0.5676, 0.6563], ["O", 0.3355, 0.3597, 0.5719], ["O", 0.8208, 0.611, 0.6732], ["Ti", 0.9887, 0.2382, 0.486], ["O", 0.8555, 0.3939, 0.6784], ["O", 0.5841, 0.2014, 0.2683], ["O", 0.6713, 0.5945, 0.4056], ["O", 0.0753, 0.9636, 0.2968], ["Ga", 0.1987, 0.1365, 0.321], ["Ti", 0.8585, 0.4209, 0.4337], ["O", 0.0622, 0.2555, 0.4142], ["O", 0.3408, 0.2585, 0.2794], ["Ti", 0.3443, 0.9904, 0.5206], ["O", 0.8072, 0.0956, 0.4655], ["Ga", 0.1365, 0.8561, 0.3267], ["O", 0.5538, 0.0084, 0.8456], ["O", 0.9361, 0.3612, 0.4857], ["O", 0.8472, 0.4304, 0.2664], ["O", 0.7746, 0.3176, 0.772], ["O", 0.0467, 0.228, 0.7823], ["Ga", 0.1928, 0.345, 0.7366], ["Ga", 0.0204, 0.0569, 0.7964], ["O", 0.7761, 0.919, 0.6811], ["O", 0.8394, 0.1595, 0.6404], ["O", 0.5731, 0.966, 0.3803], ["O", 0.0603, 0.9966, 0.6034], ["O", 0.5012, 0.8304, 0.7517], ["O", 0.0717, 0.6363, 0.6207], ["O", 0.7157, 0.5423, 0.8095], ["O", 0.5209, 0.6936, 0.335], ["O", 0.5552, 0.4875, 0.2899], ["O", 0.3553, 0.9496, 0.5995], ["O", 0.8602, 0.544, 0.3704], ["O", 0.9219, 0.7406, 0.566], ["O", 0.4105, 0.5545, 0.4331], ["Ti", 0.7426, 0.1006, 0.3925], ["Ti", 0.4694, 0.7367, 0.3988], ["Ga", 0.0219, 0.305, 0.8463], ["O", 0.8155, 0.923, 0.5522], ["O", 0.0806, 0.8122, 0.8356], ["O", 0.0003, 0.0327, 0.4766], ["O", 0.8386, 0.1981, 0.3306], ["Ga", 0.5219, 0.3034, 0.2948], ["Ti", 0.7056, 0.1654, 0.827], ["O", 0.8299, 0.764, 0.3335], ["Ga", 0.3714, 0.4371, 0.2904], ["Ga", 0.4374, 0.3533, 0.6883], ["O", 0.0831, 0.4362, 0.2866], ["O", 0.0424, 0.156, 0.3109], ["Ti", 0.4131, 0.8084, 0.5836], ["Ga", 0.7476, 0.2028, 0.6957], ["O", 0.3958, 0.6532, 0.5554], ["O", 0.3395, 0.1611, 0.6674], ["Ti", 0.0281, 0.2664, 0.6273], ["O", 0.2954, 0.9471, 0.7697], ["Ti", 0.0894, 0.8184, 0.7599], ["O", 0.3336, 0.7684, 0.3939], ["O", 0.0879, 0.643, 0.7447], ["O", 0.0509, 0.8473, 0.3974], ["Ga", 0.1276, 0.008, 0.4383], ["Ti", 0.8729, 0.6951, 0.4063], ["Ga", 0.6472, 0.6383, 0.3338], ["O", 0.0832, 0.6954, 0.2977], ["O", 0.6135, 0.7968, 0.4536], ["O", 0.8471, 0.1879, 0.8641], ["O", 0.1218, 0.0207, 0.7466], ["Ga", 0.4048, 0.9542, 0.3878], ["O", 0.0112, 0.2013, 0.5596], ["O", 0.1422, 0.4441, 0.601], ["O", 0.431, 0.0714, 0.4485], ["O", 0.4017, 0.4951, 0.6795], ["O", 0.1779, 0.1083, 0.8425], ["O", 0.6891, 0.4022, 0.4776], ["O", 0.3416, 0.6987, 0.6619], ["O", 0.0334, 0.4608, 0.8186], ["Ti", 0.4762, 0.3612, 0.5471], ["Ti", 0.0445, 0.3052, 0.3436], ["O", 0.228, 0.1615, 0.398], ["H", 0.7955, 0.0242, 0.2422], ["H", 0.1692, 0.4807, 0.265], ["H", 0.3796, 0.6029, 0.232], ["H", 0.9034, 0.2088, 0.2138], ["H", 0.1564, 0.8463, 0.8605], ["H", 0.2064, 0.3926, 0.9109], ["H", 0.7487, 0.3656, 0.8864], ["H", 0.2009, 0.1911, 0.8631]]}, "definitions": "The barrier for holes is the channel's valence edge less the insulator's, and that for electrons is the insulator's conduction edge less the channel's. By our own rule, the glass's valence edge passes over one filled level for every 20 anions, which in oxides usually puts it 0.2 to 0.7 eV under the highest, and with nitrogen can put it further. Its conduction edge passes over up to as many empty levels that are spread over fewer than ten atoms.", "run_times": ["r²SCAN and HSE06 on the channel in our DFT code, 2 runs (3 to 12 atoms): 10 to 58 s each on 16 vCPUs (AMD EPYC).", "melt, quench and vibrations of the glass with PET-MAD, 6 runs (110 atoms): 2,395 to 4,242 s each on 4 vCPUs (AMD EPYC).", "r²SCAN relaxation of the glass in our DFT code, 6 runs (110 atoms): 220 to 949 s each on 16 vCPUs (AMD EPYC, Intel Xeon).", "levels of the glass in our DFT code, once with HSE06 and twice with dielectric-dependent PBE0, 6 runs (110 atoms): 337 to 811 s each on 16 vCPUs (AMD EPYC, Intel Xeon).", "melt and quench of the film with PET-MAD, 16 runs (144 atoms): 2,376 to 3,022 s each on 4 vCPUs (AMD EPYC).", "relaxation of the sheet on the film with PET-MAD and D3, 16 runs (180 atoms): 436 to 710 s each on 4 vCPUs (AMD EPYC).", "r²SCAN+rVV10 relaxation of the stack in our DFT code, 16 runs (180 atoms): 80 to 238 s each on 16 vCPUs (AMD EPYC, Intel Xeon)."]}